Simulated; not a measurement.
{"formula": "NiCo2S4", "space_group": "P4_122", "property": "band gap", "method": {"name": "HSE06, without phonons or spin–orbit coupling", "program": "dft", "known_error": "In our tests HSE06 left no gap in two magnets that are measured to have one of about 1 eV or more."}, "notes": ["The calculation keeps the crystal's symmetry, so it could miss a gap that needs orbitals or charges to order, or atoms to pair.", "The remaining notes are on the crystal's structure and ground state.", "Without a U, r²SCAN can turn an insulating sulfide or selenide with moments into a metal, as r²SCAN did GaV₄S₈ in our tests, though most such metals had no gap in HSE06 either.", "r²SCAN can give a metal moments that are too large, or that the real one lacks, and can choose the wrong order."], "values": {"band_gap_eV": 0.0}, "measured": ["Measured on NiCo2S4 (spinel, Fd-3m): band gap 0 eV (metallic, no gap)."], "structure": {"cell": {"a": 6.681, "c": 9.467}, "sites": [["Ni", "4a", 0, 0.2525, 0], ["Co", "4b", 0.5, 0.251, 0], ["Co", "4c", 0.2496, 0.2496, 0.375], ["S", "8d", 0.02, 0.2538, 0.7584], ["S", "8d", 0.2549, 0.4818, 0.9879]], "relaxed_in": "r²SCAN", "starting_structure": "a calculated one from the Open Quantum Materials Database"}, "ground_state": {"method": "r²SCAN", "program": "dft", "energy_above_hull_meV_per_atom": 39, "band_gap_eV": 0.0, "magnetic_order": "ferrimagnetic"}, "notes_on_the_results": {"notes": ["It isn't counted as a half-metal in HSE06: the majority spin has a gap of 1.23 eV, but the Fermi level lies at or beyond its lower edge.", "The remaining notes are on the crystal's structure and ground state.", "The crystal lies 39 meV per atom above another structure of this formula, one from the Materials Project in space group Fd-3m."]}, "run_times": {"this_property": ["HSE06 single point with band energies, 2 runs (28 atoms, 32 k-points, bands at 8 k-points, spin-polarised): 4.0 to 8.4 min each on 32 vCPUs (Intel Xeon).", "PBEsol+U single point, 6 runs (28 atoms, 8 k-points, spin-polarised): 20 to 54 s each on 4 vCPUs (Intel Xeon), summing to 4.2 min.", "PBEsol+U search for the lowest filling of the orbitals (28 atoms, 8 k-points, spin-polarised, light settings): 4.5 min on 4 vCPUs (Intel Xeon).", "Together these used 7.2 vCPU-hours."]}}